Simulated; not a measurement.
{"formula": "BaAgAu4Sn2", "space_group": "R-3m", "property": "Mössbauer parameters", "of": {"nucleus": "197Au"}, "method": {"name": "r²SCAN", "program": "dft", "known_error": "Those of linear gold(I) were 11 to 38% too small, and those of square-planar gold(III) up to 1.9 mm/s off, most of all where the measured one is near zero."}, "notes": ["Spin–orbit coupling is left out, which can move the gradients at and beside Au and Sn. In our tests it moved some heavy elements' by next to nothing, and Bi's in Bi₂Se₃ by over half.", "The line was fitted to shifts from −1.47 to +2.45 mm/s, so one outside that range may be further off."], "structure": {"cell": {"a": 4.689, "c": 29.827}, "sites": [["Ba", "3a", 0, 0, 0], ["Ag", "3b", 0, 0, 0.5], ["Au", "6c", 0, 0, 0.1405], ["Au", "6c", 0, 0, 0.4031], ["Sn", "6c", 0, 0, 0.2389]], "relaxed_in": "r²SCAN", "starting_structure": "a calculated one from the Alexandria database"}, "values": {"sites": {"Au1": {"isomer_shift_mm_per_s": null, "quadrupole_splitting_mm_per_s": 0.44, "Vzz_1e21_V_per_m2": 4.19, "asymmetry": 0, "Vzz_axis": "along c (towards a neighbouring Sn)"}, "Au2": {"isomer_shift_mm_per_s": null, "quadrupole_splitting_mm_per_s": 0.73, "Vzz_1e21_V_per_m2": 6.87, "asymmetry": 0, "Vzz_axis": "along c (towards a neighbouring Ag)"}}}, "ground_state": {"method": "r²SCAN", "program": "dft", "energy_above_hull_meV_per_atom": 86, "magnetic_order": "none"}, "notes_on_the_results": {"notes": ["The parameters are for atoms at rest. Velocities are for the γ ray of 77.3 keV. The splitting has the sign of eQVzz, for the ground level's tabulated quadrupole moment Q of +547 mb (Stone, IAEA, INDC(NDS)-0833, 2021). A site's number counts its element's sites in the structure's order.", "At Au1 the isomer shift comes out as +1.32 mm/s.", "At Au2 the isomer shift comes out as +5.32 mm/s.", "By Löwdin's projections in the DFT code, Au1's d orbitals hold 9.73 electrons, and dxy + dx²−y² − (dxz + dyz)/2 − dz² is +0.01, with z along the axis of Vzz; Au2's d orbitals hold 9.69 electrons, and dxy + dx²−y² − (dxz + dyz)/2 − dz² is −0.04, with z along the axis of Vzz. These counts move charge from anions to cations, so they compare only between sites with like neighbours, and to about 0.03 electron. A positive imbalance makes Vzz more positive, but uneven p orbitals, which aren't counted, often outweigh it.", "The isomer shift is against a source in Pt, from the density at the nucleus by a straight line that is fitted to the measured shifts of 12 sites. It misses those by nearly a fifth of their range, so the shift isn't given as a value."]}, "run_times": {"this_property": ["r²SCAN single point with electric field gradients (8 atoms, 2,700 k-points): 2.5 min on 4 vCPUs (Intel Xeon).", "r²SCAN single point with electric field gradients on a coarser k-mesh as a check (8 atoms, 1,323 k-points): 60 s on 4 vCPUs (Intel Xeon).", "r²SCAN single point (8 atoms, 578 k-points): 37 s on 4 vCPUs (AMD EPYC).", "Together these used 17 vCPU-minutes."]}}